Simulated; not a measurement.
{"series": "the passivants of one O vacancy (at O273, a vacancy of O) in a stack of Al₂SiO₅ on GaN(0001), by the passivant", "what_changes": "the passivant", "about": "These values are gathered from the members' own records, and the series may have further members that aren't given here. A pair of members is compared in the methods that have both. The methods disagree on it if two put it in opposite orders, each by more than any stated margin, and it's otherwise too close to tell if one is within that margin. Signs are counted likewise. A percentage is null where the mean size is within the margin. Agreement between methods doesn't show that they're right.", "quantities": [{"quantity": "the binding energy against the free atoms or radicals, in eV, with the Fermi level at mid-gap in GaN", "methods_and_checks": ["Plane-wave PAW DFT, with waves that fade out about a cutoff of 510 eV and end at 561, the one k-point (¼, ¼, ¼) and 0.01 eV of Gaussian smearing. The meta-GGA r²SCAN and the screened hybrid HSE06 each relaxed all the atoms, at a fixed lattice. The learned potential PET-MAD proposed the forms. Each defect is in its lowest held charge, and a group such as OH is whole unless a note says otherwise. A layer's band edges are calculated apart, in the same functional on a k-mesh, and lined up by the potential at its inner atoms. They are the bulk material's, and lack a thin layer's confinement, though a monolayer's are those of the lone sheet. A crystal's have r²SCAN's shift from spin–orbit coupling, which nothing else has, and a glass's lie in the tails of its bands. Against 10 measured activation energies of H₂'s reaction with dangling bonds and of the H's loss, with zero-point terms, HSE06 was 0.35 eV off on average (16% of their size). That missed our marks, but beat predicting no change between like cases. The others' mean misses were: HISS 0.36 eV (17%), r²SCAN 0.39 eV (18%). At the Si and Ge of a channel, its barriers counted from H₂ in the gas were on average 0.33 eV too low (21%), and its energies to free an H atom 0.48 eV too high (18%). Some of the measured barriers count from H₂ dissolved in the oxide, which could move that first error by 0.1 eV (6%) either way. Those are all in Si, SiGe, SiC or SiO₂, and no other material's, passivant's or step's energy was checked. r²SCAN's anharmonic X–H stretches were on average 2.6% from 12 measured ones, some of them on free surfaces. That failed our check, as it did no better between like cases than predicting no change. Against 10 measured levels of dangling bonds at Si and SiC under SiO₂, HSE06 was 0.58 eV off on average (28% of the gap). That failed our check, as it did no better between like cases than predicting no change. On Si its +1/0 levels were on average 0.31 eV too low (28%), and its 0/−1 levels 0.13 eV too high (12%). On SiC those of a C adatom over a second-layer C, which may not be the measured centre, were 2.01 eV too high (62%). On the hollow site, which was tried afterwards, its +1/0 level was 0.43 eV too low (13%), and its 0/−1 level 0.92 eV too high (28%). Against 46 measured levels of main-group defects in bulk crystals, placed in the middle of such stacks' channels, HSE06 gave a value for 43, and was 0.13 eV off on average (7% of the gap). That missed our marks, but beat predicting no change between like cases. Against 24 measured levels of transition metals placed likewise, HSE06 was 0.18 eV off on average (13% of the gap). That passed our check. Against 9 measured levels in insulators, which are less surely assigned, HSE06 gave a value for 7, and was 0.54 eV off on average (8% of the insulator's calculated gap), mostly too low. That missed our marks, but beat predicting no change between like cases. Against 36 measured valence offsets at insulators, HSE06 was 0.73 eV off on average (36% of their size), mostly too low. That missed our marks, but beat predicting no change between like cases. HSE06's isotropic hyperfine couplings were a median of 22% from 9 measured ones. That missed our marks, but beat predicting no change between like cases."], "members": [{"member": "F", "note": "At mid-gap HSE06 has the charge +2 when bare, and +1 with the passivant.", "HSE06": 5.15, "HISS": 5.46, "r²SCAN": 5.62}, {"member": "H", "note": "At mid-gap HSE06 has the charge +2 when bare, and +3 with the passivant. In HSE06's charge +3 the passivant has left the vacancy's neighbours, and bonds only to N8. That charge's energies and levels are those of the open vacancy with the passivant beside it. With the passivant: In HSE06 these atoms have left their sites in the clean stack, by up to 1.8 Å: in charge +3, Al177. The energies and levels of such a charge include that rearrangement.", "HSE06": 3.79, "HISS": 4.02}]}, {"quantity": "the energy that passivation takes up, in eV, with atoms exchanged with their elements and the Fermi level at mid-gap in GaN"}]}